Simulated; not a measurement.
{"formula": "KEuF4", "space_group": "Pnma", "property": "magnetic ground state among collinear orders", "method": {"name": "r²SCAN", "program": "dft", "known_error": "On compounds whose moments are Eu's in our tests, it told rightly whether a magnet has a net moment or is an antiferromagnet in 40 of 65, gave a net moment to 25 of the 51 antiferromagnets, and gave moments to all 6 that have no magnetic order. Its competing phases and elements may have used any of our builds. Put on one zero, their energies agreed within 0.13 meV per atom in nine of ten, but about one magnetic run in fifty ended in another state."}, "notes": ["The moments are spins alone, and a site's is that within a sphere whose radius is about 0.4 of its atom's shortest bond.", "r²SCAN puts Eu's filled 4f levels too high, which narrows the gap of a compound of divalent Eu or closes it, and its volume can be 5% too small. It also binds trivalent Eu too weakly, by about 0.6 eV for each Eu atom beyond its usual error, in our test against measurement.", "Beside the open 4f shell of trivalent Ce, Eu or Yb, the gap in r²SCAN usually opens at the 4f levels, and was 4 to 8 times too narrow in our tests on five oxides."], "caution": "Some of these results are doubtful; see the notes after them.", "values": {"magnetic_order": "ferromagnetic", "kind_of_order_is_decided_in_this_method": false, "net_moment_μB_per_formula_unit": 6.0, "magnetisation_T": 0.8, "site_moments_μB": {"Eu": 5.88}, "list_of_orders": [{"order": "parallel spins", "energy_meV_per_magnetic_atom": 0}, {"order": "spins opposed in none of the Eu–Eu pairs at 3.67 Å, none at 4.02 Å, none at 4.06 Å and half at 6.59 Å", "energy_meV_per_magnetic_atom": 0.0}, {"order": "spins opposed in none of the Eu–Eu pairs at 3.67 Å, all at 4.02 Å, none at 4.06 Å and 1/4 at 6.59 Å", "energy_meV_per_magnetic_atom": 0.3}, {"order": "spins opposed in none of the Eu–Eu pairs at 3.67 Å, half at 4.02 Å, half at 4.06 Å and half at 6.59 Å", "energy_meV_per_magnetic_atom": 0.3}, {"order": "spins opposed in all of the Eu–Eu pairs at 3.67 Å, half at 4.02 Å, half at 4.06 Å and 3/4 at 6.59 Å", "energy_meV_per_magnetic_atom": 1.8}]}, "structure": {"cell": {"a": 6.157, "b": 3.673, "c": 15.394}, "sites": [["K", "4c", 0.2216, 0.25, 0.2011], ["Eu", "4c", 0.2521, 0.25, 0.9395], ["F", "4c", 0.0016, 0.25, 0.0581], ["F", "4c", 0.0958, 0.25, 0.8074], ["F", "4c", 0.1057, 0.25, 0.367], ["F", "4c", 0.1348, 0.25, 0.5386]], "relaxed_in": "r²SCAN", "starting_structure": "a calculated one from the Materials Project"}, "ground_state": {"method": "r²SCAN", "program": "dft", "energy_above_hull_meV_per_atom": 0}, "notes_on_the_results": {"notes": ["By their coarse meshes of k-points, the list's energies can be several meV off.", "Its Eu has a moment of about 6 μB, which marks it as trivalent, or nearly so. The real trivalent ion has no moment in its ground state, since its orbital moment, which is left out here, cancels its spin. r²SCAN also puts its one empty majority-spin 4f level at or just above the Fermi level, which closes any real gap or makes it far too narrow.", "The magnetic order is undecided, since the lowest states are too close to rank with confidence. One of them has opposed spins and no net moment, and the values are for another.", "This is the lowest state found from 11 collinear starts. The list's distances and energies, per Eu, are from rougher runs with fewer k-points, on the structure relaxed from parallel spins. With the full k-points, and relaxed only where that promised a gain, the best other state lies within 0.1 meV per Eu of it. In the rougher runs, an opposed order at +0.7 meV per Eu has a gap in r²SCAN that is 0.06 eV wider than parallel spins'. The list leaves out further states, from +0.5 up."]}}